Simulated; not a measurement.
{"formula": "Mo2(PO4)3", "space_group": "P-1", "property": "magnetic ordering temperature, exchange couplings and magnons", "method": {"name": "r²SCAN+U (U = 2.7 eV on Mo) fit to collinear orders' energies, with a classical Monte Carlo", "program": "The DFT code and UppASD 6.0.2", "known_error": "On oxides and fluorides with a U it was mostly too low, and came within a quarter of the measured ordering temperature for 7 of 9 in our first test but only 1 of 11 in a second, where it gave 0.1 to 2 times the measured one, and it was far too high for a ferromagnetic iodide."}, "notes": ["These values belong to the calculated collinear order, which may well not be the real one, and another order would have others.", "The couplings are from the energies of collinear orders, with the relaxed crystal held. 26 runs were made, in cells of up to 68 atoms. The k-meshes have 12 to 27 points.", "The model leaves out anisotropy, which can hold a collinear order against a small gain.", "The Curie–Weiss temperature is much rougher than an ordering temperature, and can have the wrong sign where couplings compete.", "A coupling's neighbours are the number of such pairs that an atom of its first site has, on average.", "With a U the couplings and magnons may still be too strong. Classical spins order too low, which can hide that in the temperature.", "An element's sites are numbered as they come in the structure.", "The remaining notes are on the crystal's structure and ground state.", "The gap in r²SCAN+U may be too narrow, but a U on Mo or W can also open a gap in a crystal that is really a metal.", "r²SCAN+U can choose the wrong magnetic order, or give one to a crystal that really has none."], "caution": "Some of these results are doubtful; see the notes after them.", "structure": {"cell": {"a": 8.53, "b": 8.566, "c": 8.85, "alpha": 61.55, "beta": 61.86, "gamma": 60.67}, "sites": [["Mo", "2i", 0.1365, 0.1418, 0.0763], ["Mo", "2i", 0.361, 0.3588, 0.431], ["P", "2i", 0.0347, 0.7493, 0.2507], ["P", "2i", 0.2453, 0.539, 0.7455], ["P", "2i", 0.471, 0.0254, 0.2499], ["O", "2i", 0, 0.8094, 0.0685], ["O", "2i", 0.0812, 0.9071, 0.2379], ["O", "2i", 0.0971, 0.7311, 0.7657], ["O", "2i", 0.151, 0.2547, 0.5983], ["O", "2i", 0.1936, 0.5623, 0.2667], ["O", "2i", 0.1893, 0.3806, 0.9137], ["O", "2i", 0.248, 0.5297, 0.5759], ["O", "2i", 0.2848, 0.0965, 0.2054], ["O", "2i", 0.3669, 0.9913, 0.9249], ["O", "2i", 0.4368, 0.5284, 0.7296], ["O", "2i", 0.462, 0.1769, 0.3], ["O", "2i", 0.476, 0.84, 0.401]], "relaxed_in": "r²SCAN+U (U = 2.7 eV on Mo)", "starting_structure": "a calculated one from the Materials Project"}, "values": {"neel_temperature_K": null, "mean_field_temperature_K": null, "curie_weiss_temperature_K": 12, "model_keeps_the_order": false, "magnon_bandwidth_meV": null, "mean_spins_with_what_they_induce_μB": {"Mo2": 2.0, "Mo1": 1.0}, "chief_couplings": [{"pair": "Mo2–Mo1", "distance_Å": 4.77, "neighbours": 1, "spins": "opposed", "J_meV": -1.3}, {"pair": "Mo2–Mo1", "distance_Å": 5.57, "neighbours": 1, "spins": "opposed", "J_meV": 0.3}, {"pair": "Mo2–Mo1", "distance_Å": 5.62, "neighbours": 1, "spins": "opposed", "J_meV": 1.22}, {"pair": "Mo2–Mo1", "distance_Å": 5.62, "neighbours": 1, "spins": "opposed", "J_meV": -0.78}, {"pair": "Mo2–Mo1", "distance_Å": 6.13, "neighbours": 1, "spins": "parallel", "J_meV": 0.55}, {"pair": "Mo2–Mo1", "distance_Å": 6.16, "neighbours": 1, "spins": "parallel", "J_meV": 0.77}, {"pair": "Mo2–Mo1", "distance_Å": 6.16, "neighbours": 1, "spins": "parallel", "J_meV": 0.35}, {"pair": "Mo2–Mo1", "distance_Å": 6.19, "neighbours": 1, "spins": "parallel", "J_meV": 0.63}, {"pair": "Mo2–Mo1", "distance_Å": 6.19, "neighbours": 1, "spins": "parallel", "J_meV": 0.35}, {"pair": "Mo2–Mo1", "distance_Å": 6.25, "neighbours": 1, "spins": "parallel", "J_meV": 0.19}, {"pair": "Mo2–Mo2", "distance_Å": 4.91, "neighbours": 1, "spins": "opposed", "J_meV": 1.49}, {"pair": "Mo2–Mo2", "distance_Å": 5.12, "neighbours": 1, "spins": "opposed", "J_meV": 0.91}, {"pair": "Mo2–Mo2", "distance_Å": 5.14, "neighbours": 1, "spins": "opposed", "J_meV": -0.3}, {"pair": "Mo1–Mo1", "distance_Å": 4.98, "neighbours": 1, "spins": "opposed", "J_meV": 0.64}, {"pair": "Mo1–Mo1", "distance_Å": 5.1, "neighbours": 1, "spins": "opposed", "J_meV": -3.03}]}, "ground_state": {"method": "r²SCAN+U", "program": "dft", "energy_above_hull_meV_per_atom": 14, "magnetic_order": "antiferromagnetic"}, "notes_on_the_results": {"notes": ["They are fitted to E = −Σ J e·e over pairs of unit vectors, so a positive J favours parallel spins. There are 16 couplings, out to 6.3 Å, which take in those of longer bonds. Of the couplings, 1 is too small to tell from none, and taken as none. The fit has no separate term for one bond within that reach, at 6.27 Å, so its coupling is either missing or taken in by others. The fit misses the energies by 0.04 meV per spin, where those energies span 4.3 meV per spin. So large a misfit could hide weak couplings that matter, so the results are rough.", "All of one atom's couplings add up to: Mo2 +1.29, Mo1 +5.78 meV. In such a sum each counts as positive where it favours this order. In the model, parallel spins lie 0.70 meV per spin above this order, with the structure held.", "Cooled in UppASD, the model ends in a spiral or canted state, 0.89 meV per spin below this order. That gain is 33.4% of the cooled state's energy. In that state the Mo2–Mo1 pairs at 5.62 Å that are opposed in this order have a mean cosine of +0.11, and the Mo2–Mo1 pairs at 6.19 Å that are parallel in this order have a mean cosine of −0.41.", "In a classical Monte Carlo (UppASD) the cooled state orders at 9.0 K, against 21 K in mean field. Since that state isn't the collinear order that was calculated, neither of its temperatures is given as a value.", "With the same couplings, quantum spins that all had one S would have mean-field and Curie–Weiss temperatures (S + 1)/S times as large as these classical ones. But the model's moments differ in size, and if the real spins do too, no such factor holds.", "The remaining notes are on the crystal's structure and ground state.", "Another structure of this formula, one from the Materials Project in space group P2_1/c, lies 14 meV per atom below the crystal."]}, "run_times": {"this_property": ["r²SCAN+U single point, 26 runs (spin-polarised): from 10 s to 54 s (both of those: 68 atoms, 12 k-points) on 16 vCPUs, summing to 13 min.", "UppASD, classical Heisenberg Monte Carlo temperature scan with the model's ground state (4 spins and 25 couplings per cell, supercells of some thousands of spins): 28 s on 16 vCPUs (Intel Xeon).", "Together these used 3.7 vCPU-hours."]}}